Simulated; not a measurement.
{"formula": "In3NpBr7", "space_group": "Cm", "property": "magnetic ground state among collinear orders", "method": {"name": "r²SCAN+U (U = 1 eV on Np)", "program": "dft", "known_error": "Our tests don't give its error for the magnetic order of a compound of Np or Pu, and it can choose the wrong order, or give one to a crystal that really has none."}, "notes": ["The moments are spins alone, and a site's is that within a sphere whose radius is about 0.4 of its atom's shortest bond.", "A label such as Br2 counts that element's sites, in the structure's order.", "The values with spin–orbit coupling rest on a further run, with no atom moved and the spins started along c. All the others leave it out. A small change in an actinide's spin doesn't show that the coupling matters little.", "The moments on neptunium are the spins alone, without the orbital moment, which opposes the spin and is usually as large or larger. The real moments on neptunium, and their order, may be quite different, or they may vanish."], "caution": "Some of these results are doubtful; see the notes after them.", "values": {"magnetic_order": "antiferromagnetic", "kind_of_order_is_decided_in_this_method": true, "net_moment_μB_per_formula_unit": 0.0, "site_moments_μB": {"Np": [3.07, -3.07], "Br2": [0.03, -0.03], "Br3": [0.04, -0.04], "Br4": [0.03, -0.03]}, "with_spin_orbit": {"sizes_of_spin_moments_μB": {"Np": 2.91}}, "without_it_on_the_same_k_points": {"sizes_of_spin_moments_μB": {"Np": 3.07}}, "list_of_orders": [{"order": "the ground state's order (spins opposed in half of the Np–Np pairs at 7.46 Å and half at 8.67 Å)", "energy_meV_per_magnetic_atom": -1.4}, {"order": "spins opposed in all of the Np–Np pairs at 7.46 Å and none at 8.67 Å", "energy_meV_per_magnetic_atom": -0.6}, {"order": "spins opposed in all of the Np–Np pairs at 7.46 Å and all at 8.67 Å", "energy_meV_per_magnetic_atom": -0.5}, {"order": "spins opposed in none of the Np–Np pairs at 7.46 Å and all at 8.67 Å", "energy_meV_per_magnetic_atom": -0.1}, {"order": "parallel spins", "energy_meV_per_magnetic_atom": 0}]}, "structure": {"cell": {"a": 11.463, "b": 9.544, "c": 9.234, "beta": 128.37}, "sites": [["In", "2a", 0, 0, 0], ["In", "4b", 0.0171, 0.3007, 0.423], ["Np", "2a", 0.434, 0, 0.8654], ["Br", "2a", 0.1049, 0, 0.49], ["Br", "2a", 0.2622, 0, -0.0181], ["Br", "2a", 0.6541, 0, 0.8237], ["Br", "4b", 0.1175, 0.3134, 0.1669], ["Br", "4b", 0.3669, 0.2705, 0.685]], "relaxed_in": "r²SCAN+U (U = 1 eV on Np)", "starting_structure": "a calculated one from the Alexandria database"}, "ground_state": {"method": "r²SCAN+U", "program": "dft", "energy_above_hull_meV_per_atom": 134}, "notes_on_the_results": {"notes": ["By their coarse meshes of k-points, the list's energies can be several meV off.", "The crystal's relaxation moved far from the starting structure.", "Spins are opposed in half of the Np–Np pairs at 7.46 Å and in half at 8.67 Å. The spins form alternating (110) layers, 6.5 Å apart. With its spins parallel, the net moment is 3.00 μB per formula unit, which counts the spin outside the spheres too. The spins lie 7.5 Å or more apart and hardly couple, so they would be paramagnetic at all but the lowest temperatures.", "This is the lowest state found from five collinear starts. The list's distances and energies, per Np, are from rougher runs with fewer k-points, on the structure relaxed from parallel spins. With the full k-points, and relaxed only where that promised a gain, this state lies 1.3 meV per Np below parallel spins. Relaxing this order promised next to no gain, so its structure is the one to which the parallel start relaxed.", "The electrons with a U may settle in several states, and this is the lowest that a search found in this cell. A run that starts from free atoms' orbitals, with high parallel spins, ends instead in another insulating state. That lies 7 meV per atom above the lowest state that a search of the orbitals finds, with both on a starting guess that a learned potential had relaxed and DFT hadn't."]}}